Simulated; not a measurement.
{"formula": "Nb5Rh6Sn", "space_group": "Cmmm", "property": "Mössbauer parameters", "of": {"nucleus": "119Sn"}, "method": {"name": "r²SCAN", "program": "dft", "known_error": "In our tests its isomer shifts missed 27 measured ones by 0.12 mm/s on average, and its splittings were typically a quarter off, and too large for tin(II)."}, "notes": ["The parameters are for atoms at rest. Velocities are for the γ ray of 23.87 keV. The splitting has the sign of eQVzz, for the excited level's tabulated quadrupole moment Q of −132 mb (Stone, IAEA, INDC(NDS)-0833, 2021).", "The hyperfine field rests on the calculated magnetic order, leaves out its orbital and dipolar parts, and isn't given as a value. At Sb in Pd₂MnSb it was 15% too large (Phys. Rev. C 13, OSTI 7362589).", "The isomer shift is against CaSnO₃ or SnO₂, from the density at the nucleus by a straight line that is fitted to the measured shifts of 27 sites. How well it ranks similar crystals hasn't been tested.", "Spin–orbit coupling is left out, which can move the gradients at and beside Sn. In our tests it moved some heavy elements' by next to nothing, and Bi's in Bi₂Se₃ by over half.", "The gradients are those of the magnetic state, whose order, uneven filling of the orbitals or slight distortion can give a site a gradient or an asymmetry that the structure's symmetry forbids."], "caution": "The crystal's structure or ground state is in some doubt; see the notes after the results.", "structure": {"cell": {"a": 4.055, "b": 12.263, "c": 7.64}, "sites": [["Nb", "2a", 0, 0, 0], ["Nb", "4i", 0, 0.3314, 0], ["Nb", "4j", 0, 0.3311, 0.5], ["Rh", "4l", 0, 0.5, 0.2508], ["Rh", "8n", 0, 0.1684, 0.25], ["Sn", "2d", 0, 0, 0.5]], "relaxed_in": "r²SCAN", "starting_structure": "a calculated one from the Alexandria database"}, "values": {"sites": {"Sn": {"isomer_shift_mm_per_s": 1.45, "quadrupole_splitting_mm_per_s": -0.56, "Vzz_1e21_V_per_m2": 6.67, "asymmetry": 0.23, "Vzz_axis": "along c", "contact_hyperfine_field_T": null}}}, "ground_state": {"method": "r²SCAN", "program": "dft", "energy_above_hull_meV_per_atom": 58, "magnetic_order": "antiferromagnetic", "kind_of_order_is_decided_in_this_method": false}, "notes_on_the_results": {"notes": ["At Sn the calculation gives a contact hyperfine field of zero.", "By Löwdin's projections, Sn's valence shell holds 1.29 s and 2.89 p electrons, of which the p orbital along the axis of Vzz holds 0.94 electrons, and the two across it 0.98 each on average. These counts move charge from anions to cations, so they compare only between sites with like neighbours, and to about 0.03 electron. In our tests an imbalance of under 0.2 electron followed the gradient poorly. In a few test crystals an s electron was worth about +3.6 mm/s of shift, and a p electron −0.4.", "The remaining notes are on the crystal's structure and ground state.", "The magnetic order is undecided, since the lowest states are too close to rank with confidence. Only some starts reach its moments, and DFT often gives such a metal moments that the real one lacks, so this one's may not be real."]}, "run_times": {"this_property": ["r²SCAN single point with electric field gradients, 2 runs (24 atoms, spin-polarised): 1.8 min (288 k-points) and 3.8 min (576 k-points) on 16 vCPUs (AMD EPYC).", "r²SCAN single point (24 atoms, 288 k-points, spin-polarised): 2.0 min on 16 vCPUs (AMD EPYC).", "Together these used 2.0 vCPU-hours."]}}